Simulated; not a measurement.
{"formula": "Ba3CeCrS6", "space_group": "R-3c", "property": "Bader charges", "method": {"name": "r²SCAN+rVV10, with Bader's analysis of the density", "program": "our DFT code", "known_error": "In our tests on over 100 crystals, our DFT code's and VASP's mean charges of an element differed by 0.01 e in the median, and by about 0.3 e at most, in perchlorates, where our DFT code's match a calculation with all the electrons."}, "notes": ["A Bader charge is not an oxidation state: in a salt it's usually smaller, and in an alloy it also counts how the atoms share the space.", "Our own script averages the atoms' charges, and gives any maximum of the density on a bond between two like atoms of a non-metal or metalloid to those atoms.", "The remaining notes are on the crystal's structure and ground state.", "r²SCAN leaves the 4f electron of trivalent Ce at the Fermi level, which can make an insulator a metal. A partly filled 4f shell has several states in r²SCAN, and a calculation can end in one that is up to 0.1 eV per atom above the lowest.", "Beside the open 4f shell of trivalent Ce, Eu or Yb, the gap in r²SCAN+rVV10 usually opens at the 4f levels, and was 4 to 8 times too narrow in our tests on five oxides.", "r²SCAN+rVV10 can choose the wrong magnetic order, or give one to a crystal that really has none."], "caution": "The crystal's structure or ground state is in some doubt; see the notes after the results.", "structure": {"cell": {"a": 11.965, "c": 13.836}, "sites": [["Ba", "18e", 0.3737, 0, 0.25], ["Ce", "6a", 0, 0, 0.25], ["Cr", "6b", 0, 0, 0], ["S", "36f", 0.0233, 0.1773, 0.3933]], "relaxed_in": "r²SCAN+rVV10", "starting_structure": "a guess, made by putting other elements into another crystal's structure, and relaxing or resizing it with learned potentials"}, "values": {"mean_charges_e": {"Ba": 1.48, "Ce": 1.82, "Cr": 1.4, "S": -1.28}, "mean_basin_volumes_Å3": {"Ba": 26.1, "Ce": 21.1, "Cr": 10.1, "S": 29.4}}, "ground_state": {"method": "r²SCAN+rVV10", "program": "our DFT code", "energy_above_hull_meV_per_atom": 0, "magnetic_order": "ferrimagnetic", "kind_of_order_is_decided_in_this_method": false}, "notes_on_the_results": {"notes": ["The remaining notes are on the crystal's structure and ground state.", "The magnetic order is undecided, since the lowest states are too close to rank with confidence.", "The gap depends on the order: in r²SCAN+rVV10 and on the same k-points, another state, with opposed spins and no net moment, has a gap that is 0.08 eV wider."]}, "run_times": {"this_property": ["Our DFT code, r²SCAN+rVV10 single point with Bader charges (22 atoms, 108 k-points, spin-polarised): 3.1 min on 16 vCPUs (Intel Xeon)."]}}